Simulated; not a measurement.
{"formula": "Ba5P4", "space_group": "Cmce", "property": "barrier to an ion's migration", "of": {"ion": "Ba", "charge": 2, "mechanism": "vacancy", "path": "the easiest"}, "method": {"name": "r²SCAN+rVV10 in a supercell, on paths from nudged elastic bands in the learned potential PET-MAD", "program": "The DFT code, with UPET 0.3.1 and ASE 3.30 for the paths", "known_error": "For doubly charged ions in crystals without moments we have compared only four barriers with measurements, which plain r²SCAN missed by 0.1 to 0.3 eV, three of them too low."}, "notes": ["The barrier is the least energy, above the lowest form of one isolated vacancy, at which the hops that were found join into an endless path. The energy to make the vacancy, its binding to other defects, and zero-point motion are left out.", "The supercell has 72 atoms and repeats every 11.9 Å, with the crystal's lattice held. The vacancy is made by removing Ba²⁺, against a uniform background charge, so no polaron goes with it.", "The potential's own figures, the hops' lengths and the size corrections come from structures that the learned potential PET-MAD relaxed and DFT didn't. The potential was trained on r²SCAN, and has no notion of charge.", "Each energy has its own size correction, for the strain between the defect and its periodic copies, which the potential finds in a cell of 288 atoms. By a sum over point charges, the charge's interaction with its copies makes the barrier too high by about 0.5 eV divided by the static permittivity, which wasn't calculated.", "An element's sites are numbered in the order in which the structure lists them.", "The search follows a limited number of forms and hops, and can miss a lower path.", "Fixed settings of the search for hops, unless a run says otherwise: BFGS relaxes the defect's forms to 0.015 eV/Å or for 150 steps, whichever comes first. Each hop is first relaxed halfway along, in up to 5 of the roomiest ways past the atoms in between. Only hops that may bear on a barrier, and a few more, get a band, by one of those ways. Another way gets one only if its middle lies below that band's top, so a lower way can be missed. A band starts with 5 to 9 images between its ends, and has springs of 1 eV/Å² and the improved tangent. FIRE moves it to 0.3 eV/Å or for 25 steps, and then, with its top image climbing and looser limits for the others, to 0.04 eV/Å or for 80 steps. A band that passes a resting place is split there. A top image that hasn't settled is then moved on its own, by BFGS. A hop is given up if its ends relax to other places, if over 0.12 eV/Å is left on its top image, or if an atom jumps over 2.2 Å between images. In a larger cell BFGS relaxes each form and saddle to 0.01 eV/Å or for 110 steps, with a saddle kept from moving along its unstable mode, or along its band if none is found. It counts as lost there if its fastest atom's distance to one of its 4 nearest neighbours changes by over 0.3 Å. Any band still running 120 minutes into the search is stopped, and so is any relaxation at 180 minutes.", "Fixed settings of the denser bands in PET-MAD: up to 12 hops that still have no saddle, and may decide the easiest path or the barrier that was asked for, get such bands from two starts, and keep the lower. Those have 7 to 35 images between their ends, whatever number the run has set, and springs of 5 eV/Å². FIRE moves them whole for up to 250 steps, and only then do their top images climb, by BFGS. They are given up 220 minutes into the search, and in this potential the search's other two limits on time are 180 minutes longer than usual.", "Fixed settings of DFT's correction of a hop: it takes up to 10 quasi-Newton steps, which start from the potential's force constants and move no atom over 0.2 Å. They end once the next is predicted to change the energy by under 0.02 eV, or 0.06 after the last that is allowed, and that change is added. A saddle whose first forces reach 0.15 eV/Å (rms) is also tested by a step off it, if any step is left.", "The remaining notes are on the crystal's structure and ground state.", "The gap in r²SCAN+rVV10 is typically 20 to 30% too narrow, by our tests."], "structure": {"cell": {"a": 16.526, "b": 8.346, "c": 8.429}, "sites": [["Ba", "4a", 0, 0, 0], ["Ba", "16g", 0.1471, 0.1686, 0.3359], ["P", "8d", 0.1975, 0, 0], ["P", "8f", 0, 0.0977, 0.5961]], "relaxed_in": "r²SCAN+rVV10", "starting_structure": "a calculated one from the Materials Project"}, "values": {"barrier_eV": 0.82, "path_crosses_the_crystal": "in the ac plane", "hops_calculated_in_DFT": [{"between": "Ba1 and the split form on Ba2/Ba2", "atoms_move_by_Å": [3.93, 1.81], "saddle_above_the_lowest_form_eV": 0.82}, {"between": "Ba1 and the split form on Ba2/Ba2", "atoms_move_by_Å": [3.99, 1.81], "saddle_above_the_lowest_form_eV": 0.92}], "neighbours_of_the_ion_that_moves_farthest": {"at_the_limiting_saddle": "4 P at 3.02 to 3.45 Å and 4 Ba at 3.74 to 4.24 Å", "nearest_other_atom_there": "Ba at 4.52 Å", "nearest_P_there_had_they_not_moved": "2.63 to 3.58 Å", "nearest_P_when_it_is_on_its_lattice_site": "6 at 3.20 to 3.72 Å"}, "size_correction_in_the_barrier_eV": 0.02, "by_the_learned_potential_alone": {"barrier_eV": 0.93, "energies_along_the_limiting_hop_without_size_correction_eV": [0.0, 0.24, 0.68, 0.91, 0.82, 0.64, 0.55], "limiting_hop_bows_by_Å": 0.3}}, "ground_state": {"method": "r²SCAN+rVV10", "program": "dft", "energy_above_hull_meV_per_atom": 0, "magnetic_order": "none"}, "notes_on_the_results": {"notes": ["As the potential relaxes it, without DFT, the vacancy is lowest at Ba1. It is 0.57 eV higher when split, with one Ba between two empty sites, Ba2 and Ba2, that lie 3.70 Å apart (that Ba has 4 P at 3.09 to 3.26 Å and 8 Ba at 4.12 to 4.80 Å). A plain vacancy at Ba2 isn't stable.", "On the potential's vacancy and saddle, r²SCAN+rVV10 found forces of 0.08 eV/Å (rms). Relaxing them in r²SCAN+rVV10 moved atoms by up to 0.15 Å. That took 1 step for the vacancy and 1 step for the saddle.", "Of 9 candidate hops, the potential has a finished band for 5. The search dropped 1 of the 9 beforehand, for lying over about 5 eV halfway or for sliding to another resting place. With no correction for the cell's size, it has the limiting hop's top at 0.91 eV. The lowest hops that this calculation left to the potential are one from Ba1 to the split form on Ba2/Ba2, in which 3 atoms move, but not in step, by 3.95, 3.93 and 1.81 Å, with its top at 1.28 eV; one from the split form on Ba2/Ba2 to the split form on Ba2/Ba2, in which 3 atoms move, but not in step, by 3.95, 1.96 and 1.81 Å, at 1.37 eV; one from Ba1 to the split form on Ba2/Ba2, in which 3 atoms move, but not in step, by 4.42, 3.99 and 1.81 Å, at 2.06 eV. Those with no finished band include one from the split form on Ba2/Ba2 to the split form on Ba2/Ba2, in which 3 atoms move, by 4.43, 1.96 and 1.81 Å, whose roughly relaxed middle lies at 2.01 eV.", "Joining hops into one network in all three directions takes 0.92 eV, by a calculation that rests partly on structures which only the potential relaxed.", "In the supercell the potential has 0.91 eV for the saddle that limits its own easiest path, and on the same structures, with no atom moved, a second potential, PET-OMat, has 0.85 eV."]}, "run_times": {"this_property": ["The learned potential PET-MAD, relaxations and nudged elastic bands for a vacancy's hops, then single points of the smaller cell in PET-OMat (71 atoms, at least 5 paths, minima and saddles relaxed again with 287 atoms): 5.2 min on 16 vCPUs (Intel Xeon).", "The learned potential PET-MAD, finite-difference Hessian to precondition DFT's steps, 3 runs (71 atoms): 37 to 41 s each on 4 vCPUs (Intel Xeon), summing to 1.9 min.", "r²SCAN+rVV10 single point, 6 runs (71 atoms, 1 k-point, charged cell): 9 to 26 s each on 16 vCPUs, summing to 1.8 min.", "Together these used 2.0 vCPU-hours."]}}